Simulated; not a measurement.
{"formula": "V2Co21B6", "space_group": "Fm-3m", "property": "electric field gradients and quadrupole couplings", "method": {"name": "r²SCAN", "program": "dft", "known_error": "In our tests on 74 crystals, none a known magnet or with a U, 83 quadrupole couplings lay typically 10% from the measured ones, but small ones can be far off, and in four salts with nearly degenerate d orbitals Fe's Mössbauer splittings were mostly 1.6 to 3 times too large."}, "notes": ["The gradients are for atoms at rest. Vzz is the tensor's principal value of largest size. A coupling is the size of eQVzz/h, for the isotope's tabulated quadrupole moment Q (Stone, IAEA, INDC(NDS)-0833, 2021). A site's number counts its element's sites in the structure's order.", "The gradients are those of the magnetic state, whose order, uneven filling of the orbitals or slight distortion can give a site a gradient or an asymmetry that the structure's symmetry forbids. Where it makes a site's atoms differ, the largest is given. An NQR line leaves out the hyperfine field of that order, which would split it.", "The remaining notes are on the crystal's structure and ground state.", "r²SCAN puts the magnetic metals Cr, Fe and Co too low in energy beside many of their compounds, so one that has been made can seem unstable, most of all where that element is among its competing phases.", "r²SCAN can give a metal moments that are too large, or that the real one lacks, and can choose the wrong order."], "caution": "Some of these results are doubtful; see the notes after them.", "values": {"sites": {"V": {"Vzz_1e21_V_per_m2": 0.0}, "Co1": {"Vzz_1e21_V_per_m2": 0.0}, "Co2": {"Vzz_1e21_V_per_m2": 2.93, "asymmetry": 0.0, "isotope": "59Co", "quadrupole_coupling_size_MHz": 29.8, "highest_NQR_line_MHz": 6.39}, "Co3": {"Vzz_1e21_V_per_m2": 4.87, "asymmetry": 0.68, "isotope": "59Co", "quadrupole_coupling_size_MHz": 49.5, "highest_NQR_line_MHz": 10.1}, "B": {"Vzz_1e21_V_per_m2": 0.38, "asymmetry": 0.0, "Vzz_axis": "along ⟨100⟩", "isotope": "11B", "quadrupole_coupling_size_MHz": 0.369, "highest_NQR_line_MHz": 0.184}}}, "structure": {"cell": {"a": 10.367}, "sites": [["V", "8c", 0.25, 0.25, 0.25], ["Co", "4a", 0, 0, 0], ["Co", "32f", 0.3803, 0.3803, 0.3803], ["Co", "48h", 0, 0.1712, 0.1712], ["B", "24e", 0.2753, 0, 0]], "relaxed_in": "r²SCAN", "starting_structure": "a calculated one from the Materials Project"}, "ground_state": {"method": "r²SCAN", "program": "dft", "energy_above_hull_meV_per_atom": 40, "magnetic_order": "ferrimagnetic"}, "notes_on_the_results": {"notes": ["Among the atoms of B, Vzz lies along 3 different directions.", "By Löwdin's projections, B's p orbital along the axis of Vzz holds 0.97 electrons, and the two across it 1.01 each on average. These counts move charge from anions to cations, so they compare only between sites with like neighbours, and to about 0.03 electron. In our tests an imbalance of under 0.2 electron followed the gradient poorly.", "At Co2 and Co3, a coarser mesh of k-points may change the gradient by up to a quarter, or by 0.04 × 10²¹ V/m² where it is small."]}, "run_times": {"this_property": ["r²SCAN single point with electric field gradients, 2 runs (29 atoms, spin-polarised): 48 s (6×6×6 k-mesh) and 59 s (7×7×7 k-mesh) on 16 vCPUs (AMD EPYC).", "r²SCAN single point (29 atoms, 7×7×7 k-mesh, spin-polarised): 86 s on 16 vCPUs (AMD EPYC).", "Together these used 51 vCPU-minutes."]}}